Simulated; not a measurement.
{"formula": "La2HfIr4Ge3", "space_group": "P-4m2", "property": "plasma frequency and Fermi velocity", "method": {"name": "r²SCAN", "program": "The DFT code and BoltzTraP2 26.3.1", "known_error": "In our tests on 28 metals, its plasma frequencies missed the measured ones by 13% in the median and were mostly too high, most of all in the magnets Fe and FeSn, at 1.7 and 2.6 times the measured."}, "notes": ["BoltzTraP2 interpolated the bands from 115 irreducible k-points. The sums over the Fermi surface are at 300 K, without spin–orbit coupling. The plasma frequency is Drude's, unscreened. All electrons are taken to have one mean free path λ, which isn't calculated. Correlations that make electrons heavier are left out."], "structure": {"cell": {"a": 4.214, "c": 10.902}, "sites": [["La", "2g", 0, 0.5, 0.2619], ["Hf", "1a", 0, 0, 0], ["Ir", "1c", 0.5, 0.5, 0.5], ["Ir", "1d", 0, 0, 0.5], ["Ir", "2g", 0, 0.5, 0.8539], ["Ge", "1b", 0.5, 0.5, 0], ["Ge", "2g", 0, 0.5, 0.6233]], "relaxed_in": "r²SCAN", "starting_structure": "a calculated one from the Alexandria database"}, "values": {"plasma_frequency_eV": 3.07, "rms_fermi_velocity_1e5_m_per_s": 4.17, "resistivity_times_mean_free_path_1e-16_ohm_m2": 22.7, "lowest_plasma_frequency_eV": 2.36, "highest_plasma_frequency_eV": 3.37, "resistivity_times_mean_free_path_along_best_axis_1e-16_ohm_m2": 18.8, "resistivity_times_mean_free_path_along_worst_axis_1e-16_ohm_m2": 38.2}, "ground_state": {"method": "r²SCAN", "program": "dft", "energy_above_hull_meV_per_atom": 15, "magnetic_order": "none"}, "notes_on_the_results": {"notes": ["The plasma frequency is 3.37 eV in the ab plane and 2.36 along c, with a root mean square of 3.07. On their own k-mesh, these sums have 0.40 states per eV and atom at the Fermi level.", "The resistivity times λ is 18.8 × 10⁻¹⁶ Ω m² in the ab plane and 38.2 along c, with a harmonic mean of 22.7."]}, "run_times": {"this_property": ["r²SCAN single point with band energies (10 atoms, 256 k-points, bands at 50 k-points): 31 s on 4 vCPUs (AMD EPYC).", "r²SCAN single point with band energies, 2 runs (10 atoms, 256 k-points): 15 s (bands at 115 k-points) and 33 s (bands at 320 k-points) on 16 vCPUs (AMD EPYC).", "BoltzTraP2, band interpolation and Boltzmann transport, 2 runs (10 atoms, 5 bands): 3 s (50 irreducible k-points) and 3 s (115 irreducible k-points) on 4 vCPUs (AMD EPYC).", "Together these used 15 vCPU-minutes."]}}